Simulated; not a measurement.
{"formula": "HfNiPdSn", "space_group": "F-43m", "property": "plasma frequency and Fermi velocity", "method": {"name": "r²SCAN", "program": "The DFT code and BoltzTraP2 26.3.1", "known_error": "In our tests on 28 metals, its plasma frequencies missed the measured ones by 13% in the median and were mostly too high, most of all in the magnets Fe and FeSn, at 1.7 and 2.6 times the measured."}, "notes": ["BoltzTraP2 interpolated the bands from 120 irreducible k-points. The sums over the Fermi surface are at 300 K, without spin–orbit coupling. The plasma frequency is Drude's, unscreened. All electrons are taken to have one mean free path λ, which isn't calculated. Correlations that make electrons heavier are left out."], "structure": {"cell": {"a": 6.41}, "sites": [["Hf", "4a", 0, 0, 0], ["Ni", "4c", 0.25, 0.25, 0.25], ["Pd", "4d", 0.75, 0.75, 0.75], ["Sn", "4b", 0.5, 0.5, 0.5]], "relaxed_in": "r²SCAN", "starting_structure": "a calculated one from the Alexandria database"}, "values": {"plasma_frequency_eV": 4.19, "rms_fermi_velocity_1e5_m_per_s": 5.2, "resistivity_times_mean_free_path_1e-16_ohm_m2": 14.8}, "ground_state": {"method": "r²SCAN", "program": "dft", "energy_above_hull_meV_per_atom": 124, "magnetic_order": "none"}, "notes_on_the_results": {"notes": ["On their own k-mesh, these sums have 0.41 states per eV and atom at the Fermi level."]}, "run_times": {"this_property": ["r²SCAN single point with band energies, 3 runs (4 atoms, 9×9×9 k-mesh): from 10 s (bands at 47 k-points) to 30 s (bands at 320 k-points) on 4 vCPUs, summing to 52 s.", "BoltzTraP2, band interpolation and Boltzmann transport, 2 runs (4 atoms, 3 bands): 6 s (47 irreducible k-points) and 7 s (120 irreducible k-points) on 4 vCPUs (AMD EPYC).", "Together these used 4.3 vCPU-minutes."]}}